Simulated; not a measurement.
{"material": "amorphous InGaZnO₄", "defect": "P in place of O", "method": "These results are calculated by density functional theory, in the hybrid HSE06 unless a key names another functional. The film is modelled by 6 periodic cells, with no surface, which were chosen from 8 for a low energy and a wide gap. First the learned potential PET-MAD-S 1.6 quenched them from the melt at about 60 K/ps, with springs to keep hot anions from pairing. r²SCAN then aged each by keeping whichever of over 100 local disturbances lowered it, and r²SCAN+rVV10 relaxed it to zero stress. Plain r²SCAN then relaxed its atoms once more. Each site is a random O atom of a cell. The film only relaxes about the defect, and isn't melted or annealed with it, so an impurity that was there during growth may be bonded otherwise. Our plane-wave PAW DFT code relaxed each charge at fixed volume and spin, first in r²SCAN (500 eV) from distorted starts and from the neighbouring charges' structures, and then in HSE06 (450 eV) from the best of those, at the k-point (¼, ¼, ¼), with Γ too for the band edges. Spin–orbit coupling and zero-point motion are left out. Charged cells have Kumagai and Oba's correction, and vertical levels that of Gake et al., both in our own code, with the film's dielectric constants from perturbation theory in r²SCAN, at Γ in one to three of its cells.", "known_error": "In our tests, mostly on vacancies, H and main-group guests in oxides and nitrides, a site's thermodynamic level in HSE06 moved by 0.05 eV in VASP at the same structures (root mean square), by 0.2 in a cell four times as large, and by 0.2 with 60% more starts, which moved a mean of six sites by 0.1. Most hardly moved, and a few by 1 eV or more. Those starts moved HSE06's vertical levels by 0.4 eV, and formation energies in both HSE06 and r²SCAN by 0.2, apart from two sites in Si₃N₄. Where we compared them, HSE06's gaps of such cells lay from about 1.5 eV under measured ones (SiO₂ and AlN) to about 1 over (Nb₂O₅), so whether a level near an edge is in a real film's gap isn't settled.", "check_against_measurements": "In HSE06, eleven vertical levels in amorphous oxides were 0.9 eV from measured absorption, photoemission and detrapping energies (root mean square), which misses our bar of 0.6, though an absorption also has the attraction that these leave out. The error in a change was 1.2 eV, against 2.1 for predicting none. HSE06's thermodynamic levels in two silicate glasses failed against redox potentials in melts: under 80% of pairs were in order, and changes were worse than predicting none. A melt compensates each charge and these cells don't, and the errors follow the defect's charge, by about 1 eV for each unit.", "definitions": "A level is the Fermi level at which two relaxed charges are equal in energy, whatever barrier lies between them. A vertical level keeps the atoms of its first charge, and has no attraction between electron and hole. Each method's edges are its own highest filled and lowest empty levels of the same cell with nothing added. They can be tail states, and they and the film's own traps can lie on the miscoordinated atoms that a fast quench leaves. U is the level at which a charge gains an electron less that at which it loses one. It is given only at sites where every carrier is on or beside the defect, so its mean needn't be the difference of the mean levels. A carrier counts as spread if under about half of it lies in a sphere of 15 atoms' volume. So small a cell can't hold a shallow, hydrogen-like state. A state with no unpaired electron is spin-restricted. Each method has its own state of each charge, which is the lowest that it found, except that one with a spread carrier has to be 0.7 eV lower to count, and one with a carrier trapped elsewhere 0.5 eV. Charges that weren't tried can be lower, as the film itself can trap further carriers. A bond is any contact within 0.45 Å of the covalent radii's sum that no third atom bridges at over 80°. Formation energies have the Fermi level at the method's own valence edge, and exchange atoms with black P and O₂ molecules. They leave out what the glass itself gained, where undoing the defect shows a gain. An atom's spin or share is that in its Voronoi cell.", "charges_tried": ["+1", "0", "−1"], "site": "4 of 6", "place_angstrom": [5.56, 3.63, 4.93], "bonds_of_the_O_that_was_there_in_r2scan": "Ga at 1.91, Zn at 2.00, Ga at 2.02, In at 2.41 Å", "the_host_cells_atoms_by_number_of_bonds_in_r2scan": {"Ga": {"4": 9, "5": 5, "6": 1}, "In": {"5": 5, "6": 10}, "O": {"3": 24, "4": 36}, "Zn": {"4": 11, "5": 4}}, "structure_before_relaxing_made_from_the_r2scan_host": {"lattice_angstrom": [[10.903, -0.011, -0.027], [-0.012, 10.698, -0.102], [-0.027, -0.1, 10.955]], "positions_angstrom": {"Ga1": [5.69, 5.49, 4.15], "Ga2": [9.83, 1.01, 4.79], "Ga3": [9.52, 4.23, 11.1], "Ga4": [4.11, -0.54, 3.29], "Ga5": [3.78, 9.61, 0.17], "Ga6": [2.34, 6.7, 9.95], "Ga7": [9.78, 8.36, 5.24], "Ga8": [8.16, 7.44, -0.08], "Ga9": [10.02, 4.22, 5.88], "Ga10": [1.46, 1.82, 6.13], "Ga11": [1.55, 4.39, 7.52], "Ga12": [-0.01, 6.71, 0.47], "Ga13": [7.14, 2.9, 5.71], "Ga14": [5.01, 8.21, 5.47], "Ga15": [5.27, 1.11, 8.09], "In16": [8.59, 1.51, 8.51], "In17": [2.72, 9.09, 8.07], "In18": [6.26, 4.55, 12.26], "In19": [7.21, 10.22, 10.59], "In20": [3.75, 6.66, 1.92], "In21": [1.58, 0.93, 1.96], "In22": [7.14, 10.53, 5.3], "In23": [9.68, 1.56, 0.81], "In24": [7.26, 4.57, 8.95], "In25": [11.16, 9.44, 10.3], "In26": [0.88, 8.36, 2.6], "In27": [9.12, 5.59, 3.28], "In28": [4.13, 5.8, 7.1], "In29": [4.2, 4.17, -1.23], "In30": [3.87, 2.98, 3.33], "O31": [9.85, 7.59, 10.16], "O32": [3.21, 2.49, 10.66], "O33": [10.76, 5.06, 7.33], "O34": [8.02, 0.63, 1.49], "O35": [9.54, 3.87, 1.92], "O36": [7.96, 1.67, 4.49], "O37": [6.08, 3.6, 10.45], "O38": [9.01, 0.54, 6.68], "O39": [3.69, 0.23, 8.37], "O40": [5.23, 7.38, 3.78], "O41": [9.3, 10.7, 9.89], "O42": [10.69, 9.85, 1.39], "O43": [1.63, 2.57, 7.81], "O44": [3.7, 7.79, 6.78], "O45": [4.45, 4.93, 2.85], "O46": [3.91, 9.66, 4.97], "O47": [2.21, 10.51, 0.02], "O48": [7.72, 8.63, 1.25], "O49": [2.52, 4.99, 6.0], "O50": [9.61, 8.48, 7.1], "O51": [2.04, 9.99, 3.12], "O52": [8.32, 4.37, 5.25], "O53": [5.74, 2.71, 2.07], "O54": [2.07, 6.73, 3.03], "O55": [0.3, 5.04, -0.19], "O56": [-0.04, 4.95, 4.36], "O57": [3.71, 8.11, 9.82], "O58": [3.05, 5.4, 11.16], "O59": [10.59, 1.43, 3.07], "O60": [8.25, 6.23, 7.98], "O61": [0.65, 8.06, 4.85], "O62": [8.11, 5.48, 10.88], "O63": [6.79, 0.59, 8.94], "O64": [1.24, 7.59, 8.7], "O65": [5.65, 6.68, 0.85], "O66": [0.68, 2.01, 0.3], "O67": [3.73, 1.06, 2.41], "O68": [1.96, 3.17, 2.44], "O69": [5.79, 6.15, 5.9], "O70": [6.55, 8.85, 6.33], "O71": [7.79, 3.18, 7.49], "O72": [5.41, 5.67, 8.77], "O73": [10.7, 2.55, 5.58], "O74": [2.7, 5.26, 8.66], "O75": [1.02, 10.36, 8.58], "O76": [4.71, 2.93, 8.02], "O77": [8.9, 2.84, 10.13], "O78": [7.13, 5.43, 2.98], "O79": [0.73, 0.15, 5.84], "O80": [7.06, 8.27, 9.62], "O81": [9.15, 9.87, 4.26], "O82": [2.93, 2.13, 5.09], "O83": [6.08, 10.27, 3.39], "O84": [8.66, 7.05, 4.75], "O85": [10.09, 7.01, 2.05], "O86": [5.94, 1.32, 6.31], "O87": [4.17, 8.82, 1.79], "O88": [1.47, 7.77, 0.44], "O89": [5.23, 10.69, 0.02], "Zn90": [7.69, 8.19, 7.76], "Zn91": [10.29, 6.86, 8.16], "Zn92": [1.55, 6.1, 4.72], "Zn93": [0.2, 3.35, 3.21], "Zn94": [1.78, 3.77, 0.58], "Zn95": [10.51, 10.23, 7.29], "Zn96": [5.43, 7.18, 9.97], "Zn97": [4.33, 2.7, 6.2], "Zn98": [8.96, 9.74, 2.29], "Zn99": [1.98, 9.57, 5.04], "Zn100": [7.74, 6.07, 6.13], "Zn101": [6.83, 1.35, 2.84], "Zn102": [2.18, 1.23, 9.48], "Zn103": [4.72, 1.74, 0.7], "Zn104": [6.16, 8.3, 2.34], "P105": [5.56, 3.63, 4.93]}}, "gap_in_hse06_ev": 2.78, "gap_in_r2scan_ev": 1.63, "levels": [{"charges": "+1/0", "above_valence_edge_in_hse06_ev": 3.48, "below_conduction_edge_in_hse06_ev": -0.7, "above_valence_edge_in_r2scan_ev": 2.57, "notes_on_hse06": ["Here it lies above the conduction edge, so charge 0 is at best metastable."]}, {"charges": "0/−1", "above_valence_edge_in_hse06_ev": 2.4, "below_conduction_edge_in_hse06_ev": 0.39, "above_valence_edge_in_r2scan_ev": 1.63, "notes_on_hse06": ["Here neither charge is the lowest anywhere in the gap."]}, {"charges": "+1/−1", "above_valence_edge_in_hse06_ev": 2.94, "below_conduction_edge_in_hse06_ev": -0.16, "above_valence_edge_in_r2scan_ev": 2.1, "notes_on_hse06": ["Here it lies above the conduction edge, so charge −1 is at best metastable."]}], "vertical_levels": [{"from_charge": "0", "to_charge": "+1", "above_valence_edge_in_hse06_ev": 1.16, "below_conduction_edge_in_hse06_ev": 1.63}, {"from_charge": "0", "to_charge": "−1", "above_valence_edge_in_hse06_ev": 3.73, "below_conduction_edge_in_hse06_ev": -0.94, "notes_on_hse06": ["Here it lies within the conduction band."]}, {"from_charge": "−1", "to_charge": "0", "above_valence_edge_in_hse06_ev": 0.94, "below_conduction_edge_in_hse06_ev": 1.85}], "u_by_charge_in_hse06_ev": {"0": -1.08}, "states_in_hse06": [{"charge": "+1", "unpaired_electrons": 0, "carriers": "on or beside the defect", "lowest_of_the_charges_tried_at_fermi_levels": "throughout the gap", "formation_energy_in_r2scan_ev": 2.41, "correction_included_in_hse06_ev": 0.25, "bonds_of_the_added_P": "O at 1.67, Ga at 2.24, In at 2.55, In at 2.79 Å", "new_bonds_between_anions": ["O86–P105 at 1.67 Å"], "unpaired_electrons_tried_in_either_method": [0, 2], "starts": {"HSE06": 1, "r²SCAN": 16}, "largest_force_ev_per_angstrom": 0.029, "relaxed_positions_of_atoms_that_moved_over_0.15_angstrom": {"Ga1": [5.87, 5.81, 3.9], "Ga3": [9.66, 4.12, 11.15], "Ga6": [2.22, 6.49, 10.04], "Ga8": [7.78, 7.27, -0.02], "Ga9": [10.19, 4.37, 5.85], "Ga10": [1.24, 1.84, 6.32], "Ga11": [1.42, 4.38, 7.7], "Ga12": [-0.24, 6.8, 0.39], "Ga13": [7.49, 3.11, 5.73], "Ga15": [5.02, 0.56, 8.92], "In17": [2.58, 8.61, 7.98], "In18": [6.34, 4.42, 12.15], "In20": [3.93, 6.71, 1.89], "In22": [7.13, 10.62, 5.44], "In23": [9.77, 1.39, 0.85], "In28": [4.16, 5.3, 6.85], "In29": [4.23, 3.89, -1.32], "In30": [3.91, 2.98, 3.63], "O31": [9.57, 7.62, 10.15], "O32": [3.24, 2.67, 11.07], "O33": [10.64, 5.05, 7.45], "O35": [9.65, 3.95, 2.0], "O37": [6.14, 3.48, 10.32], "O38": [8.86, 0.51, 6.79], "O39": [4.07, -0.66, 7.92], "O40": [5.3, 7.58, 3.77], "O43": [1.23, 2.55, 8.01], "O44": [3.66, 7.38, 6.64], "O46": [3.75, 9.6, 4.99], "O49": [2.27, 4.85, 6.07], "O52": [8.49, 4.54, 5.2], "O54": [2.31, 6.89, 3.11], "O56": [0.04, 5.1, 4.34], "O57": [3.58, 7.98, 9.85], "O58": [3.09, 5.48, 11.3], "O60": [8.11, 6.28, 7.94], "O62": [8.21, 5.34, 10.83], "O63": [6.83, 0.42, 8.91], "O64": [1.15, 7.23, 8.69], "O65": [5.85, 6.56, 0.6], "O66": [0.72, 2.12, 0.39], "O68": [2.03, 3.2, 2.71], "O69": [5.83, 5.89, 5.7], "O71": [7.98, 3.19, 7.55], "O72": [5.35, 5.42, 8.61], "O74": [2.73, 5.03, 8.77], "O75": [1.04, 10.03, 8.46], "O76": [3.91, 1.95, 8.64], "O77": [8.98, 2.69, 10.29], "O78": [7.24, 5.44, 2.8], "O79": [0.44, 0.18, 5.84], "O80": [6.87, 8.23, 9.62], "O82": [2.74, 1.64, 5.35], "O83": [6.01, 10.39, 3.53], "O84": [8.54, 7.14, 4.62], "O86": [5.54, 1.37, 6.22], "O87": [4.27, 8.9, 1.71], "O88": [1.32, 7.82, 0.38], "O89": [5.09, 10.76, -0.27], "Zn91": [10.11, 6.85, 8.22], "Zn94": [1.94, 4.0, 0.9], "Zn95": [10.38, 10.14, 7.34], "Zn96": [5.26, 7.01, 9.73], "Zn97": [3.8, 0.5, 6.42], "Zn99": [1.73, 9.73, 4.92], "Zn102": [2.06, 1.57, 9.75], "Zn103": [4.71, 1.73, 0.89], "Zn104": [6.27, 8.69, 2.52], "P105": [5.26, 2.96, 5.79]}}, {"charge": "0", "unpaired_electrons": 1, "carriers": "on or beside the defect", "formation_energy_in_r2scan_ev": 4.98, "bonds_of_the_added_P": "Ga at 2.29, In at 2.50, In at 2.57, Ga at 2.69 Å", "atoms_with_most_spin": [{"atom": "P105", "spin": 0.6}], "other_minima": [{"uncorrected_energy_over_this_in_hse06_ev": 0.15, "unpaired_electrons": 1}], "unpaired_electrons_tried_in_either_method": [1], "starts": {"HSE06": 2, "r²SCAN": 15}, "largest_force_ev_per_angstrom": 0.009, "relaxed_positions_of_atoms_that_moved_over_0.15_angstrom": {"Ga1": [5.69, 5.79, 4.01], "Ga13": [7.22, 2.86, 5.85], "Ga15": [5.37, 1.14, 8.21], "In28": [4.13, 5.61, 6.91], "In30": [3.83, 2.99, 3.48], "O39": [3.87, 0.05, 7.89], "O40": [5.16, 7.57, 3.71], "O43": [1.47, 2.58, 7.93], "O49": [2.27, 5.01, 6.01], "O69": [5.84, 6.35, 5.78], "O77": [8.95, 2.74, 10.24], "O82": [2.79, 1.79, 5.14], "O86": [6.01, 1.13, 6.37], "Zn97": [4.12, 0.75, 6.0], "Zn102": [1.86, 1.37, 9.67], "P105": [5.09, 3.66, 5.53]}}, {"charge": "−1", "unpaired_electrons": 0, "formation_energy_in_r2scan_ev": 6.61, "correction_included_in_hse06_ev": 0.02, "bonds_of_the_added_P": "Ga at 2.29, Zn at 2.31, Ga at 2.32, In at 2.47, In at 2.62 Å", "unpaired_electrons_tried_in_either_method": [0], "starts": {"HSE06": 2, "r²SCAN": 9}, "largest_force_ev_per_angstrom": 0.019, "relaxed_positions_of_atoms_that_moved_over_0.15_angstrom": {"Ga1": [5.73, 5.77, 3.97], "Ga8": [7.83, 7.3, -0.03], "Ga10": [1.31, 1.79, 6.19], "Ga12": [-0.18, 6.73, 0.44], "Ga13": [7.21, 2.87, 5.85], "Ga15": [5.32, 0.89, 8.23], "In17": [2.64, 8.92, 8.02], "In20": [3.8, 6.75, 1.79], "In23": [9.74, 1.41, 0.83], "In28": [4.16, 5.61, 6.83], "O31": [9.64, 7.58, 10.19], "O39": [3.73, -0.03, 8.45], "O40": [5.17, 7.54, 3.67], "O44": [3.62, 7.67, 6.73], "O45": [4.58, 5.03, 2.56], "O49": [2.3, 5.0, 5.99], "O62": [8.2, 5.36, 10.83], "O65": [5.91, 6.71, 0.53], "O69": [5.84, 6.51, 5.82], "O70": [6.47, 8.98, 6.41], "O72": [5.36, 5.55, 8.58], "O76": [4.51, 2.56, 8.16], "O77": [8.97, 2.7, 10.24], "O78": [7.18, 5.6, 2.83], "O79": [0.57, 0.11, 5.83], "O82": [2.75, 1.82, 5.12], "O86": [5.95, 1.19, 6.44], "Zn91": [10.16, 6.82, 8.22], "Zn96": [5.33, 7.14, 9.68], "Zn97": [4.15, 2.17, 6.31], "Zn104": [6.17, 8.54, 2.36], "P105": [5.26, 3.87, 5.21]}}]}